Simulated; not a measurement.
{"formula": "Ca2NiPt4Sb3", "space_group": "P-4m2", "property": "magnetic moments under pressure", "method": {"name": "r²SCAN, from cells of slightly less and more volume with the shape and atoms relaxed, at 0 K", "program": "dft", "known_error": "In our tests of r²SCAN on three strongly magnetic metals, the net moment's fall with pressure was within 12% of the measured one in two of them, but three times too small in YFe₂, and in 29 crystals whose d ln m/d ln V was 1 or more, another meta-GGA found no magnetic order in half, and typically differed by a factor of two in the rest."}, "notes": ["The values leave out spin–orbit coupling.", "The remaining notes are on the crystal's structure and ground state.", "r²SCAN can give a metal moments that are too large, or that the real one lacks, and can choose the wrong order."], "caution": "Some of these results are doubtful; see the notes after them.", "values": {"log_moment_slope_with_log_volume": 1.65, "hydrostatic_bulk_modulus_GPa": 105}, "structure": {"cell": {"a": 4.471, "c": 10.562}, "sites": [["Ca", "2g", 0, 0.5, 0.2438], ["Ni", "1a", 0, 0, 0], ["Pt", "1c", 0.5, 0.5, 0.5], ["Pt", "1d", 0, 0, 0.5], ["Pt", "2g", 0, 0.5, 0.8782], ["Sb", "1b", 0.5, 0.5, 0], ["Sb", "2g", 0, 0.5, 0.6361]], "relaxed_in": "r²SCAN", "starting_structure": "a calculated one from the Alexandria database"}, "ground_state": {"method": "r²SCAN", "program": "dft", "energy_above_hull_meV_per_atom": 98, "magnetic_order": "antiferromagnetic", "kind_of_order_is_decided_in_this_method": false}, "notes_on_the_results": {"notes": ["With 2% less and more volume (steps of 0.02 in ln V), and the shape and atoms relaxed, in the same magnetic order, the pressure changes by +2.19 and −1.99 GPa, which is a bulk modulus of 105 GPa. Each 1% of volume changes a by 0.51% and c by −0.01%.", "The integral of the spin density's size, which is 0.13 μB per atom, changes by −3.84% when squeezed and by +2.77% when stretched, so d ln m/d ln V is 1.65.", "Its elastic constants didn't settle whether the structure is mechanically stable, and these results are for it with its symmetry kept.", "The remaining notes are on the crystal's structure and ground state.", "The magnetic order is undecided, since the lowest states are too close to rank with confidence.", "In its magnetic order, a distortion shifts atoms by up to 0.02 Å, which is averaged out in the structure that is given."]}, "run_times": {"this_property": ["r²SCAN relaxation in a fixed cell, 7 runs (40 atoms, 128 k-points, spin-polarised): from 3.0 min (3 steps) to 12 min (4 steps) on 16 vCPUs, summing to 61 min."]}}